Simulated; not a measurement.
{"formula": "C6N4S2Cl2", "space_group": "P2_1/c", "property": "relaxed structure and formation energy", "method": {"name": "r²SCAN+rVV10", "program": "dft", "known_error": "On crystals of molecules or chains in our tests, it missed measured formation enthalpies by 0.07 eV per atom and volumes by 3% on average. Its competing phases and elements may have used any of our builds. Put on one zero, their energies agreed within 0.13 meV per atom in nine of ten, but about one magnetic run in fifty ended in another state."}, "notes": ["A learned potential took the relaxation's first steps, and DFT finished it. No distortion of lower symmetry was looked for, except any that an order of spins or orbitals brings, so the crystal may be unstable against one.", "The hull is built from a list of measured and predicted phases of these elements, in the same method. Most of those were relaxed by a learned potential and then loosely by DFT, which in a few left the potential's cell as it was.", "The cohesive energy is relative to free atoms, and not to free molecules.", "A label such as C1 counts that element's sites, in the structure's order.", "The formation energy is relative to graphite, N₂ molecules, orthorhombic S₈ and Cl₂ molecules.", "Our list of phases has no other structure of this formula, so none was compared."], "caution": "Some of these results are doubtful; see the notes after them.", "values": {"formation_energy_eV_per_atom": 0.17, "energy_above_hull_meV_per_atom": 260, "cohesive_energy_eV_per_atom": 5.13, "band_gap_eV": 1.14, "gap_is_direct": false, "least_direct_gap_eV": 1.29, "density_g_per_cm3": 2.09, "volume_Å3_per_atom": 14.96, "magnetic_order": "none", "dimensions_of_bonding": 0, "is_polar": false, "nearest_neighbours_Å": {"C–N": 1.35, "C–C": 1.4, "N–S": 1.6, "C–Cl": 1.7}, "neighbours": {"C1 and C2": "1 N at 1.35 Å and 2 C at 1.40 to 1.46 Å", "C3": "2 C at 1.40 Å (116° apart) and 1 Cl at 1.70 Å", "N1 and N2": "1 C at 1.35 Å and 1 S at 1.60 to 1.61 Å (C–N–S 107°)", "S": "2 N at 1.60 and 1.61 Å (102° apart)", "Cl": "1 C at 1.70 Å"}, "lowest_mixture_of_other_formulas": [{"formula": "C", "share_of_atoms": 0.429}, {"formula": "N2", "space_group": "P4_2/mnm", "share_of_atoms": 0.286, "formation_energy_eV_per_atom": -0.047, "structure_is_from": "the Materials Project"}, {"formula": "S2Cl2", "space_group": "Fdd2", "share_of_atoms": 0.286, "formation_energy_eV_per_atom": -0.269, "structure_is_from": "the Materials Project"}], "energy_above_that_mixture_meV_per_atom": 260}, "measured": ["Measured at 293 K: a = 3.842 Å, b = 7.434 Å, c = 15.678 Å and β = 103.84° (Tam et al., Organic letters, 2010; COD 1503026). The relaxed volume is 3.6% smaller. In the measured cell, the relaxed fractional coordinates put every atom within 0.04 Å of its measured place.", "Measured: volume 15.53 Å³/atom (293 K, diffraction)."], "structure": {"cell": {"a": 3.734, "b": 7.428, "c": 15.547, "beta": 103.65}, "sites": [["C", "4e", 0.0341, 0.0968, 0.0786], ["C", "4e", 0.1683, 0.6678, 0.5065], ["C", "4e", 0.2034, 0.5722, 0.5855], ["N", "4e", 0.0335, 0.2118, 0.1458], ["N", "4e", 0.3125, 0.668, 0.9991], ["S", "4e", 0.1957, 0.6143, 0.8962], ["Cl", "4e", 0.4428, 0.6586, 0.6838]], "relaxed_in": "r²SCAN+rVV10", "before_relaxation": {"source": "a measured one from the Crystallography Open Database", "space_group": "P2_1/c", "cell": {"a": 3.842, "b": 7.434, "c": 15.678, "beta": 103.84}, "sites": [["C", "4e", 0.0343, 0.0957, 0.078], ["C", "4e", 0.1648, 0.6664, 0.5057], ["C", "4e", 0.1995, 0.5715, 0.584], ["N", "4e", 0.0349, 0.2107, 0.1455], ["N", "4e", 0.3072, 0.6695, 0.9982], ["S", "4e", 0.1912, 0.6173, 0.8962], ["Cl", "4e", 0.4358, 0.6582, 0.6817]]}}, "notes_on_the_results": {"notes": ["The strongest bonds, judged by their lengths, form separate C₆N₄S₂Cl₂ groups, and the shortest contact between those is N–N at 2.86 Å.", "No moments survive from a start with parallel spins.", "The band gap is indirect, from Γ to the zone-boundary point k = (0.5, 0, 0). The least direct gap lies at Γ. Here k is in the reciprocal axes of the conventional cell.", "In our tests on crystals of molecules, so narrow a gap in r²SCAN+rVV10 was typically 25 to 40% narrower than HSE06's, which may itself be too narrow."]}, "run_times": {"relaxation_and_ground_state": ["The learned potential PET-MAD, first guess at the structure, which DFT may not use (28 atoms): 18 s on 4 vCPUs (AMD EPYC).", "r²SCAN+rVV10 single point (28 atoms, 24 k-points, spin-polarised): 10 s on 16 vCPUs (AMD EPYC).", "r²SCAN+rVV10 relaxation, 3 runs (28 atoms): from 7 s (24 k-points, 2 steps) to 18 s (24 k-points, 11 steps) on 16 vCPUs (AMD EPYC), summing to 39 s.", "r²SCAN+rVV10 single point with band energies, 3 runs (28 atoms, 24 k-points): from 6 s (bands at 11 k-points) to 15 s (bands at 80 k-points) on 16 vCPUs (AMD EPYC), summing to 29 s.", "Together these used 22 vCPU-minutes."]}}